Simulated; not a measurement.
{"formula": "MgCdTe2", "space_group": "Pmn2_1", "property": "point defect", "of": {"defect": "F on Te's site", "site": ["Te", "2a", 0, 0.0777, 0.372]}, "method": {"name": "r²SCAN+rVV10 supercell at one k-point, searched from several starting structures in PBEsol, corrected for its size, and set against HSE06's band edges", "program": "VASP 6.6.1, with our DFT code for the band edges and the permittivity, and pydefect 0.10.1 for the correction"}, "notes": ["Charges from +1 to −1 were calculated, in a supercell of 48 atoms whose images lie 10.9 Å apart. There, at one mean-value k-point, away from Γ, VASP relaxed eleven defect structures with PBEsol, and then, with r²SCAN+rVV10, the best at each charge that the defect held. A relaxation stops, often at its first step in the second functional, once it is predicted to gain under 4 meV more in the first or 8 meV in the second, and that gain is counted. One that runs out of steps may have up to 50 meV left. The size correction (after Kumagai and Oba) uses a static permittivity of 8.4 to 8.8 by axis. Of two sites it is on the one that is lowest at a charge of +1, by 0.33 eV in PBEsol. Its other charges were started only there, and on another site its levels may differ.", "F₂ is taken as no richer than at 1000 K and 1 bar, and all else is at 0 K.", "Only the nearest neighbours are listed, so longer bonds may be left out.", "The remaining notes are on the crystal's structure and ground state.", "The gap in r²SCAN+rVV10 is typically 20 to 30% too narrow, by our tests.", "With spin–orbit coupling a gap in r²SCAN+rVV10 is usually too narrow, so it needn't be nearer the real one than the gap without."], "caution": "Some of these results are doubtful; see the notes after them.", "structure": {"cell": {"a": 4.587, "b": 7.908, "c": 7.498}, "sites": [["Mg", "2a", 0, 0.0815, 0], ["Cd", "2a", 0, 0.4142, 0.4996], ["Te", "2a", 0, 0.0777, 0.372], ["Te", "2a", 0, 0.4134, 0.8768]], "relaxed_in": "r²SCAN+rVV10", "starting_structure": "a calculated one from the Alexandria database"}, "values": {"host_band_gap_eV": 2.35, "stable_charges": [1, -1], "transition_levels": [{"charges": "+1/-1", "above_valence_band_eV": 1.54, "below_conduction_band_eV": 0.81}], "formation_energy_with_fermi_level_at_valence_band_top_eV": {"+1": 0.69, "-1": 3.76}, "formation_energy_with_fermi_level_in_mid_gap_eV": 1.86, "growth_for_these_energies": {"favours_the_defect": "most", "chemical_potentials_from_elements_at_0_K_eV": {"F": -5.3, "Te": -1.03}, "in_equilibrium_with": ["elemental Cd", "solid CdTe from the Materials Project", "solid MgTe from the Materials Project", "solid MgF₂ from the Materials Project"]}}, "ground_state": {"method": "r²SCAN+rVV10", "program": "our DFT code", "energy_above_hull_meV_per_atom": 3, "magnetic_order": "none"}, "notes_on_the_results": {"notes": ["Aligned by the mean electrostatic potential, HSE06's valence-band top lies 0.25 eV below r²SCAN+rVV10's, and its conduction-band bottom 0.10 eV above r²SCAN+rVV10's, whose gap is 2.00 eV with the supercell's settings. These values leave out spin–orbit coupling, which narrows the ground state's gap by 0.22 eV. Unless it is said below, a deep level stays put while those edges move, so its depth changes by that edge's shift.", "The level (+1/−1) takes more than one electron at once (negative U), and there the charge 0 lies 0.11 eV higher with its electron self-trapped (and its self-interaction taken out).", "At a charge of +1, it has 2 Mg at 1.92 Å, where Te had 3 Mg at 2.79 Å and 1 Cd at 2.83 Å (of which 1 Mg is now 4.28 Å away and 1 Cd is now 4.23 Å away), and lies 1.0 Å off the site, and one Mg atom has moved 0.8 Å away from the defect's site. At a charge of −1, it has 2 Mg at 1.91 Å, where Te had 3 Mg at 2.79 Å and 1 Cd at 2.83 Å (of which 1 Mg is now 3.53 Å away and 1 Cd is now 3.21 Å away), and lies 1.4 Å off the site, and one Cd atom has moved 1.2 Å towards the defect's site.", "These energies put the crystal 3 meV per atom above its competing phases of other formulas, which is within the functional's error, so it is taken as level with them, which narrows the chemical potentials' range or fixes them.", "The following capture's numbers are only for information, and aren't settled, since one of its two states is never stable. At a charge of 0 the defect can capture a hole from the valence-band top, which frees 1.65 eV. The atoms then move, by 14.2 amu^½ Å in mass-weighted distance, and give 0.99 eV to phonons, so the emission peaks at 0.66 eV. Of that relaxation, 0.08 eV is the correction for the cell's size, mostly for the ions' polarisation beyond it. The motion and its forces are only those within the cell. By the forces that set off that motion, the phonons' mean energy is 14 meV, and so the Huang–Rhys factor is 70. That makes the band 0.28 eV wide at half its height in the cold, and 0.54 eV at 300 K. The two states' parabolas cross 0.11 eV up, which is the classical barrier to capture without light. Any error in HSE06's gap passes into these energies. This capture is at the level (+1/0), 1.65 eV above the valence-band top and 0.70 eV below the conduction-band bottom. That isn't among the levels above, since the state at a charge of 0 misses being stable by 0.11 eV where it comes nearest. In that state the electron traps itself. 41% of its orbital is on one Cd, with 32% in all on three Te nearby. The Cd's 3 bonds to Te, of 2.74 to 2.77 Å, lengthen by between 0.14 and 0.22 Å. The Cd moves 1.15 Å relative to those neighbours.", "With the Fermi level at the valence-band top, the formation energy is 2.33 eV at a charge of 0. By these runs that charge is never stable.", "Another form of this crystal is 1 meV per atom lower, so this one may be unstable to a distortion that this supercell can't hold."], "on_the_method": {"known_error": "Twenty donors' levels were 0.15 eV from measured ones on average, but the seven deeper than 0.1 eV were 0.4 off and the worst 1.4; formation energies were 0.5 eV off for Schottky and Frenkel pairs, nearly all in halides, and a like calculation of neutral oxygen vacancies was 0.8 eV off."}}, "run_times": {"this_property": ["Our DFT code, r²SCAN single point, 2 runs (8 atoms): 7 s (45 k-points) and 14 s (144 k-points) on 4 vCPUs (AMD EPYC).", "Our DFT code, r²SCAN single point with band energies, 2 runs (8 atoms, 45 k-points): 6 s (bands at 4 k-points) and 11 s (bands at 48 k-points) on 4 vCPUs (AMD EPYC).", "Our DFT code, HSE06 single point with band energies (8 atoms, 45 k-points, bands at 2 k-points): 65 s on 16 vCPUs (AMD EPYC).", "Our DFT code, r²SCAN single point with band energies (8 atoms, 72 k-points, bands at 4 k-points): 13 s on 4 vCPUs (AMD EPYC).", "Our DFT code, r²SCAN DFPT Γ-point phonons, permittivity and Born charges with their ground state (8 atoms, 54 k-points, further k-points of its own for the field's response): 58 s on 16 vCPUs (AMD EPYC).", "pydefect, finite-size charge corrections, 12 runs: 2 to 4 s each on 4 vCPUs (AMD EPYC), summing to 29 s.", "Its runs, timed or not, include those on the perfect crystal, and any on an element, but not those behind its hull of competing phases."]}}